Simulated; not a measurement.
{"formula": "K3Nb(O2)4", "space_group": "I-42m", "property": "elastic stiffness", "method": {"name": "r²SCAN, from the stresses under strains of about 1% with the atoms relaxed, at 0 K", "program": "dft", "known_error": "In our tests of r²SCAN on semiconductors and insulators without moments, the bulk modulus was typically 6% from the measured one (167 crystals), and the shear modulus 4%, mostly too high (57)."}, "notes": ["The constants are the independent ones, in Voigt's notation, with x along a and y in the plane of a and b.", "The first three moduli are a polycrystal's, as Hill's means of Reuss's and Voigt's bounds, and they give the sound speeds and the Debye temperature. The hydrostatic bulk modulus is a single crystal's, in the limit of zero pressure. The minimum conductivity is Cahill's estimate of what vibrations alone would carry in the same solid fully disordered, at high temperature, and isn't the crystal's.", "An elastically stable crystal can still have unstable vibrations.", "The remaining notes are on the crystal's structure and ground state.", "In a wide-gap oxide of Ti, V, Nb, Ta, Mo or W, the gap in r²SCAN is typically 0 to 15% below the measured edge of absorption, by our tests."], "values": {"bulk_modulus_GPa": 38.2, "shear_modulus_GPa": 18.5, "young_modulus_GPa": 47.8, "poisson_ratio": 0.29, "elastically_stable": true, "elastic_constants_GPa": {"C11": 89.1, "C12": 28.6, "C13": 16.9, "C33": 54.3, "C44": 12.7, "C66": 16.9}, "density_g_per_cm3": 3.12, "hydrostatic_bulk_modulus_GPa": 36.7, "bulk_modulus_bounds_GPa": [36.7, 39.7], "shear_modulus_bounds_GPa": [17.2, 19.8], "universal_anisotropy_index": 0.83, "bulk_over_shear_modulus": 2.06, "young_moduli_along_x_y_z_GPa": [77.3, 77.3, 49.4], "linear_compressibilities_along_x_y_z_per_TPa": [6.43, 6.43, 14.4], "longitudinal_sound_speed_km_per_s": 4.49, "transverse_sound_speed_km_per_s": 2.44, "mean_sound_speed_km_per_s": 2.72, "debye_temperature_K": 328, "minimum_lattice_thermal_conductivity_W_per_m_K": 0.86}, "structure": {"cell": {"a": 6.814, "c": 7.749}, "sites": [["K", "2a", 0, 0, 0], ["K", "4d", 0, 0.5, 0.25], ["Nb", "2b", 0, 0, 0.5], ["O", "8i", 0.1402, 0.1402, 0.309], ["O", "8i", 0.2127, 0.2127, 0.478]], "relaxed_in": "r²SCAN", "starting_structure": "a calculated one from the Materials Project"}, "ground_state": {"method": "r²SCAN", "program": "dft", "energy_above_hull_meV_per_atom": 95, "magnetic_order": "none"}, "run_times": {"this_property": ["r²SCAN relaxation in a fixed cell for the elastic constants, 5 runs (12 atoms, 5×5×5 k-mesh): from 16 s (2 steps) to 84 s (6 steps) on 4 vCPUs (Intel Xeon), summing to 3.8 min."]}}